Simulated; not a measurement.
{"material": "amorphous Si₇₅Al₂₅ oxide", "family": "silicate glasses and oxynitrides", "design": {"base": "Si", "second": "Al", "second_percent": 25, "third": null, "third_percent": 0, "fourth": null, "fourth_percent": 0, "nitrogen": 0}, "nominal_atomic_percent": {"Al": 8.7, "O": 65.22, "Si": 26.09}, "method": "The learned potential PET-MAD-S 1.6 cooled 6 melts of about 100 atoms (starting temperature 4000 to 4500 K) at 89 to 99 K/ps, with its pressure corrected to DFT's, to 45% of their starting temperature, and then to 300 K in a few ps. r²SCAN+rVV10 then relaxed each glass's atoms and volume at 0 K. Springs kept the hot anions from pairing. So fast a quench leaves more disorder than a real glass has, and the composition may really crystallise or unmix. VASP then calculated the cells in r²SCAN+rVV10 at one k-point, without spin. A cell counts as relaxed if no force is over 0.15 eV/Å. A learned potential proposes how the ions follow a strain or a field, and directions in which it slides are pinned. That can leave one cell's modulus a fifth too high. The moduli are Voigt's averages, an upper bound. Neighbours are counted within 1.32 times the cation's usual distance to its three nearest anions, and their means are over the cations. The mean bond length averages each kind of bond's median. The formation energy is from the elements' crystals and molecules, whose runs had their own cutoff and k-meshes, with no correction. The electrons' responses are plain r²SCAN's. The spectrum is of independent electrons on a finer mesh, with the empty bands raised by HSE06's shift. Tauc's line is fitted where α is 30,000 to 200,000 per cm, and no gap is given where it ends well below the cells' lowest transitions. The index is at 633 nm, from ε∞ in a finite field, with that spectrum's dispersion.", "check_against_measurements": {"summary": "Against measurements on dense films and bulk glasses of oxides and oxynitrides, this method's mean error, and its root-mean-square error in a change, were: density 1% low and 5% (45 cases); Young's modulus 18% low and 21% (29 cases); index 1% high and 3% (34 cases); dielectric constant κ 3% low and 37% (76 cases); Tauc gap 13% low and 23% (31 cases, and 1 with no value). Over amorphous materials of all sorts, they were 1% high and 2% for 50 bond lengths, and 1% high and 13% for 53 coordination numbers. No formation energy or thermal conductivity was compared.", "properties": {"density": {"bar": "met", "least_change_taken_as_resolved": "12%"}, "Young's modulus": {"bar": "missed, with an error in a change of 21% (23% among films), against a bar of 11% and 64% for predicting no change", "least_change_taken_as_resolved": "26%"}, "refractive index": {"bar": "missed, with an error in a change of 4.1% among films, against a bar of 3.5% and 19% for predicting no change", "least_change_taken_as_resolved": "7%"}, "dielectric constant κ": {"bar": "missed, with an error in a change of 37% (45% among films), against a bar of 15% and 90% for predicting no change", "least_change_taken_as_resolved": "57%"}, "Tauc gap": {"bar": "missed, with an error in a change of 23%, against a bar of 9% and 39% for predicting no change", "least_change_taken_as_resolved": "26%"}, "mean bond length": {"bar": "missed, with an error in a change of 2.7% among films, against a bar of 2% and 22% for predicting no change", "least_change_taken_as_resolved": "4%"}, "mean coordination number": {"bar": "missed, with an error in a change of 13% (15% among films), against a bar of 10% and 69% for predicting no change", "least_change_taken_as_resolved": "17%"}}}, "density_g_per_cm3": {"mean": 2.3, "standard_error": 0.029, "cells": 6}, "youngs_modulus_gpa": {"mean": 70.895, "standard_error": 2.349, "cells": 6}, "refractive_index": {"mean": 1.49, "standard_error": 0.008, "cells": 4}, "static_dielectric_constant": {"mean": 4.448, "standard_error": 0.128, "cells": 4}, "tauc_gap_ev": {"mean": 6.782, "standard_error": 0.113, "cells": 4}, "mean_coordination": {"mean": 3.995, "standard_error": 0.009, "cells": 6}, "mean_bond_length_angstrom": {"mean": 1.648, "standard_error": 0.003, "cells": 6}, "formation_energy_ev_per_atom": {"mean": -2.989, "standard_error": 0.009, "cells": 6}, "reuss_lower_bound_on_youngs_modulus_gpa": 63.698, "neighbours": {"Al": {"O": {"number": 3.962, "median_distance_angstrom": 1.735}}, "O": {"Al": {"number": 0.528, "median_distance_angstrom": 1.735}, "Si": {"number": 1.603, "median_distance_angstrom": 1.619}}, "Si": {"O": {"number": 4.006, "median_distance_angstrom": 1.619}}}, "spectrum": {"note": "Near and below the gap it includes the defect states that so fast a quench leaves.", "photon_energy_ev": [5.8, 6.3, 6.8, 7.3, 7.8, 8.3, 8.8, 9.3, 9.8], "epsilon_2": [0.0, 0.001, 0.015, 0.05, 0.142, 0.263, 0.425, 0.603, 0.795]}, "notes_on_the_results": {"remarks": ["HSE06's highest filled and lowest empty levels at Γ, which may be a defect's, lie 6.22, 6.45, 6.01, 6.17 eV apart in the cells. It puts the six levels on each side of the gap 1.15 eV further apart, on average, than r²SCAN does.", "Tauc's line is fitted to the cells' mean r²SCAN spectrum of independent electrons, raised by that much, where α is 30,000 to 200,000 cm⁻¹. α first reaches 10,000 cm⁻¹ at 7.30 eV and 100,000 cm⁻¹ at 8.70 eV.", "The cells' own indices are 1.474, 1.505, 1.477, 1.504, and those cells' mean density is 2.308 g/cm³."]}, "run_times": ["melt and quench on the learned potential PET-MAD-S 1.6, 6 runs (98 to 103 atoms): 2,923 to 7,748 s each on 4 vCPUs (AMD EPYC, Intel Xeon).", "r²SCAN+rVV10 relaxation in VASP, 6 runs (98 to 103 atoms): 267 to 566 s each on 16 vCPUs (AMD EPYC, Intel Xeon).", "r²SCAN response to a field in VASP, 4 runs (98 to 103 atoms): 607 to 1,367 s each on 16 vCPUs (AMD EPYC, Intel Xeon).", "r²SCAN+rVV10 force constants in VASP, 4 runs (98 to 103 atoms): 367 to 685 s each on 16 vCPUs (AMD EPYC, Intel Xeon).", "r²SCAN+rVV10 elastic constants in VASP, 6 runs (98 to 103 atoms): 720 to 967 s each on 16 vCPUs (AMD EPYC, Intel Xeon).", "HSE06 levels in VASP, 4 runs (98 to 103 atoms): 103 to 163 s each on 16 vCPUs (AMD EPYC, Intel Xeon).", "r²SCAN optical spectrum in VASP, 4 runs (98 to 103 atoms): 388 to 460 s each on 16 vCPUs (Intel Xeon).", "r²SCAN response to a field in VASP (again, by damped steps, as the Born charges had missed their sum rule), 3 runs (98 to 103 atoms): 892 to 2,773 s each on 16 vCPUs (AMD EPYC, Intel Xeon)."]}